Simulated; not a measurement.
{"formula": "Ni5(TeO3)4Cl2", "space_group": "C2/c", "property": "band gap", "method": {"name": "HSE06, without phonons or spin–orbit coupling, but for the values that name the coupling", "program": "dft", "known_error": "In our tests on 44 magnetic insulators of 3d metals, HSE06 missed the measured gap, mostly an edge of absorption, by 0.7 eV on average, and was usually too wide."}, "notes": ["Excitations within a partly filled d shell can absorb light far below this gap.", "That is with the moments along c, and is only an estimate, since a magnet's band edges may be other states in the two methods.", "Coordinates of k are in the reciprocal axes of the conventional cell.", "The remaining notes are on the crystal's structure and ground state.", "r²SCAN+U+rVV10 can choose the wrong magnetic order, or give one to a crystal that really has none."], "structure": {"cell": {"a": 19.303, "b": 5.229, "c": 16.206, "beta": 124.87}, "sites": [["Ni", "4e", 0, 0.2402, 0.25], ["Ni", "8f", 0.0087, 0.2196, 0.6211], ["Ni", "8f", 0.0909, 0.2139, 0.4723], ["Te", "8f", 0.1279, 0.3202, 0.1384], ["Te", "8f", 0.1501, 0.2908, 0.8793], ["Cl", "8f", 0.2394, 0.3047, 0.5949], ["O", "8f", 0.0414, 0.1661, 0.144], ["O", "8f", 0.0655, 0.4908, 0.3688], ["O", "8f", 0.0713, 0.3786, 0.5689], ["O", "8f", 0.0776, 0.0132, 0.8544], ["O", "8f", 0.0977, 0.1481, 0.0196], ["O", "8f", 0.117, 0.3382, 0.749]], "relaxed_in": "r²SCAN+U+rVV10 (U = 2.4 eV on Ni)", "starting_structure": "a measured one from the Crystallography Open Database"}, "values": {"band_gap_eV": 4.27, "gap_type": "indirect", "valence_top_at": "Γ", "conduction_bottom_at": "zone-boundary point k = (0, 0, 0.5)", "least_direct_gap_eV": 4.3, "least_direct_gap_at": "zone-boundary point k = (1, 0, −0.5)", "band_gap_with_spin_orbit_eV": 4.26, "sizes_of_the_largest_moments_within_atomic_spheres_μB": {"Ni": 1.71}}, "ground_state": {"method": "r²SCAN+U+rVV10", "program": "dft", "energy_above_hull_meV_per_atom": 11, "band_gap_eV": 3.2, "band_gap_with_spin_orbit_eV": 3.19, "magnetic_order": "antiferromagnetic"}, "notes_on_the_results": {"notes": ["At their nearest, the two edges' k-points lie 0.24 Å⁻¹ apart.", "The gap with spin–orbit coupling is HSE06's, less the 0.01 eV that the coupling takes from the gap in r²SCAN+U+rVV10 on this structure."]}, "run_times": {"this_property": ["HSE06 single point with band energies (46 atoms, 10 k-points, bands at 4 k-points, spin-polarised): 2.0 min on 32 vCPUs (AMD EPYC)."]}}